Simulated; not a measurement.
{"formula": "Zr3TiTe4", "space_group": "Pmn2_1", "property": "Bader charges", "method": {"name": "r²SCAN, with Bader's analysis of the density", "program": "our DFT code", "known_error": "In our tests on over 100 crystals, our DFT code's and VASP's mean charges of an element differed by 0.01 e in the median, and by about 0.3 e at most, in perchlorates, where our DFT code's match a calculation with all the electrons."}, "notes": ["A Bader charge is not an oxidation state: in a salt it's usually smaller, and in an alloy it also counts how the atoms share the space.", "Our own script averages the atoms' charges, and gives any maximum of the density on a bond between two like atoms of a non-metal or metalloid to those atoms.", "Electrons between the atoms, as in an electride, count as an atom's unless the density has a maximum there.", "The values leave out spin–orbit coupling.", "The remaining notes are on the crystal's structure and ground state.", "r²SCAN can give a metal moments that are too large, or that the real one lacks, and can choose the wrong order."], "values": {"mean_charges_e": {"Zr": 1.26, "Ti": 1.12, "Te": -1.23}, "mean_basin_volumes_Å3": {"Zr": 17.0, "Ti": 13.8, "Te": 32.3}}, "structure": {"cell": {"a": 7.667, "b": 6.938, "c": 7.293}, "sites": [["Zr", "2a", 0, 0.064, 0], ["Zr", "4b", 0.2441, 0.4392, 0.017], ["Ti", "2a", 0, 0.9363, 0.5001], ["Te", "2a", 0, 0.3225, 0.3079], ["Te", "2a", 0, 0.6783, 0.7956], ["Te", "4b", 0.2481, 0.8313, 0.2196]], "relaxed_in": "r²SCAN", "starting_structure": "a calculated one from the Alexandria database"}, "ground_state": {"method": "r²SCAN", "program": "our DFT code", "energy_above_hull_meV_per_atom": 49, "magnetic_order": "antiferromagnetic"}, "run_times": {"this_property": ["Our DFT code, r²SCAN single point with Bader charges (32 atoms, 128 k-points, spin-polarised): 12 min on 16 vCPUs (AMD EPYC)."]}}